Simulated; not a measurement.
{"formula": "ZrMn3Pd12", "space_group": "P4/mmm", "property": "relaxed structure and formation energy", "method": {"name": "r²SCAN", "program": "dft", "known_error": "On magnetic metals in our tests, it missed measured formation enthalpies by 0.08 eV per atom and volumes by 2% on average. Its competing phases and elements may have used any of our builds. Put on one zero, their energies agreed within 0.13 meV per atom in nine of ten, but about one magnetic run in fifty ended in another state."}, "notes": ["A learned potential took the relaxation's first steps, and DFT finished it. No distortion of lower symmetry was looked for, except any that an order of spins or orbitals brings, so the crystal may be unstable against one.", "The hull is built from a list of measured and predicted phases of these elements, in the same method. Most of those were relaxed by a learned potential and then loosely by DFT, which in a few left the potential's cell as it was.", "In our tests the cohesive energies of 22 transition metals missed by 0.4 eV per atom on average, and a compound carries its elements' errors in proportion.", "The states at the Fermi level are averaged over about 0.1 eV.", "A label such as Mn1 counts that element's sites, in the structure's order.", "The formation energy is relative to ω-Zr (lower in r²SCAN than its usual form), antiferromagnetic δ-Mn (lower in r²SCAN than its usual form) and fcc Pd (ferromagnetic in r²SCAN, unlike the real metal; the moments lower that metal by about 10 meV per Pd atom).", "Our list of phases has no other structure of this formula, so none was compared.", "r²SCAN can give a metal moments that are too large, or that the real one lacks, and can choose the wrong order."], "caution": "Some of these results are doubtful; see the notes after them.", "structure": {"cell": {"a": 3.936, "c": 15.66}, "sites": [["Zr", "1a", 0, 0, 0], ["Mn", "1b", 0, 0, 0.5], ["Mn", "2g", 0, 0, 0.2549], ["Pd", "1c", 0.5, 0.5, 0], ["Pd", "1d", 0.5, 0.5, 0.5], ["Pd", "2h", 0.5, 0.5, 0.2526], ["Pd", "4i", 0, 0.5, 0.1281], ["Pd", "4i", 0, 0.5, 0.3771]], "relaxed_in": "r²SCAN", "before_relaxation": {"source": "a calculated one from the Alexandria database", "space_group": "P4/mmm", "cell": {"a": 3.965, "c": 15.719}, "sites": [["Zr", "1a", 0, 0, 0], ["Mn", "1b", 0, 0, 0.5], ["Mn", "2g", 0, 0, 0.2551], ["Pd", "1c", 0.5, 0.5, 0], ["Pd", "1d", 0.5, 0.5, 0.5], ["Pd", "2h", 0.5, 0.5, 0.2533], ["Pd", "4i", 0, 0.5, 0.1291], ["Pd", "4i", 0, 0.5, 0.3772]]}}, "values": {"formation_energy_eV_per_atom": -0.488, "energy_above_hull_meV_per_atom": 5, "cohesive_energy_eV_per_atom": 4.52, "band_gap_eV": 0.0, "states_at_fermi_level_per_eV_per_atom": 0.62, "unenhanced_sommerfeld_coefficient_mJ_per_K2_per_mol_of_atoms": 1.47, "density_g_per_cm3": 10.49, "volume_Å3_per_atom": 15.16, "magnetic_order": "antiferromagnetic", "kind_of_order_is_decided_in_this_method": false, "net_moment_μB_per_formula_unit": 0.0, "dimensions_of_bonding": 3, "is_polar": false, "nearest_neighbours_Å": {"Mn–Pd": 2.74, "Pd–Pd": 2.75, "Zr–Pd": 2.78}, "neighbours": {"Zr": "12 Pd (4 at 2.78 and 8 at 2.81 Å) [cuboctahedron]", "Mn1 and Mn2": "12 Pd at 2.74 to 2.80 Å [cuboctahedron]", "Pd1": "4 Zr at 2.78 Å and 8 Pd at 2.81 Å [cuboctahedron]", "Pd2 and Pd3": "8 Pd at 2.75 to 2.77 Å and 4 Mn at 2.78 Å [cuboctahedron]", "Pd4": "8 Pd (2 at 2.77, 4 at 2.78 and 2 at 2.81 Å), 2 Mn at 2.80 Å and 2 Zr at 2.81 Å [cuboctahedron]", "Pd5": "4 Mn (2 at 2.74 and 2 at 2.75 Å) and 8 Pd (2 at 2.75, 2 at 2.77 and 4 at 2.78 Å) [cuboctahedron]"}, "shortest_distances_of_other_pairs_Å": {"Mn–Mn": 3.84, "Zr–Zr": 3.94, "Zr–Mn": 3.99}, "lowest_mixture_of_other_formulas": [{"formula": "MnPd2", "space_group": "Pnma", "share_of_atoms": 0.375, "formation_energy_eV_per_atom": -0.454, "structure_is_from": "the Materials Project"}, {"formula": "ZrPd5", "space_group": "Cmmm", "share_of_atoms": 0.375, "formation_energy_eV_per_atom": -0.617, "structure_is_by_analogy": true}, {"formula": "MnPd3", "space_group": "I4/mmm", "share_of_atoms": 0.25, "formation_energy_eV_per_atom": -0.364, "structure_is_from": "the Materials Project"}], "energy_above_that_mixture_meV_per_atom": 5}, "notes_on_the_results": {"notes": ["The relaxed crystal is itself among the listed phases, one from Alexandria.", "The magnetic order is undecided, since the lowest states are too close to rank with confidence."]}, "run_times": {"relaxation_and_ground_state": ["The learned potential PET-OMat, first guess at the structure, which DFT may not use (16 atoms): 8 s on 4 vCPUs (AMD EPYC).", "r²SCAN single point, 16 runs (spin-polarised): from 18 s (16 atoms, 32 k-points) to 10 min (64 atoms, 64 k-points, light settings) on 4 vCPUs, summing to 25 min.", "r²SCAN single point, 4 runs (spin-polarised): from 28 s to 79 s (both of those: 32 atoms, 128 k-points, light settings) on 16 vCPUs (AMD EPYC), summing to 3.5 min.", "r²SCAN single point (32 atoms, 576 k-points, spin-polarised): 7 s on one H100 GPU.", "r²SCAN relaxation (16 atoms, 196 k-points, spin-polarised, 4 steps): 12 s on 16 vCPUs (AMD EPYC).", "r²SCAN single point with band energies (32 atoms, 576 k-points, bands at 77 k-points, spin-polarised): 2.7 min on 16 vCPUs (Intel Xeon).", "Together these used 3.4 vCPU-hours and 7 s of an H100."]}}